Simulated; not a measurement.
{"formula": "Ba2Gd2Si4O13", "space_group": "C2/c", "property": "infrared spectrum", "method": {"name": "r²SCAN, from the harmonic vibrations at Γ and the Born charges, with those charges from Berry phases, and with the electronic permittivity in HSE06", "program": "dft", "known_error": "In our tests of r²SCAN on 200 measured infrared and Raman lines of 41 crystals, half of the frequencies were within 1.6% and nine in ten within 7%, soft ones worst, but no intensity was compared with a measurement; none of those tests was on a magnet."}, "notes": ["In our tests HSE06's electronic permittivity was 5% below the measured one in MnO, and 7 to 25% below PBEsol+U's in four oxides.", "By symmetry, the optical modes are 31Ag + 32Bg, seen in Raman spectra alone; and 30Au + 30Bu, seen in infrared spectra alone.", "Only a few kinds of bond are examined in naming a mode's motion, so it may also stretch others.", "The lines are at their harmonic, transverse frequencies. Stability away from Γ wasn't calculated. Intensities are areas, averaged over directions and for a mole of the formula as it's written. A relative one has the largest as 100, and is null where symmetry forbids the line. Brackets give the direction of the field that is absorbed. Only the main shares of the kinetic energy are given.", "The remaining notes are on the crystal's structure and ground state.", "The gap in r²SCAN is typically 20 to 30% too narrow, by our tests.", "r²SCAN can choose the wrong magnetic order, or give one to a crystal that really has none."], "caution": "Some of these results are doubtful; see the notes after them.", "structure": {"cell": {"a": 12.919, "b": 5.228, "c": 17.552, "beta": 104.08}, "sites": [["Ba", "8f", 0.1627, 0.0036, 0.3331], ["Gd", "8f", 0.1144, 0.0108, 0.5845], ["Si", "8f", 0.0623, 0.4541, 0.1836], ["Si", "8f", 0.1186, 0.4667, 0.9566], ["O", "4e", 0, 0.3549, 0.25], ["O", "8f", 0.0188, 0.3566, 0.4004], ["O", "8f", 0.071, 0.178, 0.9622], ["O", "8f", 0.0813, 0.2445, 0.6892], ["O", "8f", 0.1572, 0.4006, 0.5411], ["O", "8f", 0.1647, 0.2727, 0.1932], ["O", "8f", 0.2063, 0.4579, 0.9043]], "relaxed_in": "r²SCAN", "starting_structure": "a measured one from the Crystallography Open Database"}, "values": {"infrared_active_lines": 60, "strongest_line_cm-1": 995, "its_intensity_km_per_mol": 1929, "total_intensity_km_per_mol": 15320, "highest_polar_longitudinal_frequency_cm-1": 1093, "lines": [{"frequency_cm-1": 53, "symmetry": "Au (∥ b)", "relative_intensity": 0, "raman_active": false, "kinetic_energy": "Gd 46%, Ba 31%, O 15%"}, {"frequency_cm-1": 56, "symmetry": "Bg", "relative_intensity": null, "raman_active": true, "kinetic_energy": "Ba 65%, Gd 18%"}, {"frequency_cm-1": 59, "symmetry": "Bu (⊥ b)", "relative_intensity": 0, "raman_active": false, "kinetic_energy": "Gd 42%, Ba 30%, O 18%"}, {"frequency_cm-1": 68, "symmetry": "Ag", "relative_intensity": null, "raman_active": true, "kinetic_energy": "Ba 55%, Gd 28%"}, {"frequency_cm-1": 73, "symmetry": "Ag", "relative_intensity": null, "raman_active": true, "kinetic_energy": "Ba 82%"}, {"frequency_cm-1": 77, "symmetry": "Bg", "relative_intensity": null, "raman_active": true, "kinetic_energy": "Ba 54%, O 23%, Gd 15%"}, {"frequency_cm-1": 82, "symmetry": "Bu (⊥ b)", "relative_intensity": 5, "raman_active": false, "kinetic_energy": "Ba 58%, O 20%, Gd 16%"}, {"frequency_cm-1": 87, "symmetry": "Au (∥ b)", "relative_intensity": 1, "raman_active": false, "kinetic_energy": "Gd 51%, Ba 27%, O 16%"}, {"frequency_cm-1": 91, "symmetry": "Ag", "relative_intensity": null, "raman_active": true, "kinetic_energy": "Ba 62%, Gd 30%"}, {"frequency_cm-1": 91, "symmetry": "Bg", "relative_intensity": null, "raman_active": true, "kinetic_energy": "Ba 47%, Gd 38%"}, {"frequency_cm-1": 95, "symmetry": "Au (∥ b)", "relative_intensity": 0, "raman_active": false, "kinetic_energy": "Ba 37%, Gd 33%, O 24%"}, {"frequency_cm-1": 100, "symmetry": "Au (∥ b)", "relative_intensity": 0, "raman_active": false, "kinetic_energy": "Ba 91%"}, {"frequency_cm-1": 101, "symmetry": "Bg", "relative_intensity": null, "raman_active": true, "kinetic_energy": "Ba 55%, Gd 24%"}, {"frequency_cm-1": 105, "symmetry": "Bu (⊥ b)", "relative_intensity": 6, "raman_active": false, "kinetic_energy": "Ba 67%, Gd 15%"}, {"frequency_cm-1": 111, "symmetry": "Ag", "relative_intensity": null, "raman_active": true, "kinetic_energy": "Gd 59%, Ba 23%"}, {"frequency_cm-1": 123, "symmetry": "Ag", "relative_intensity": null, "raman_active": true, "kinetic_energy": "Ba 43%, Gd 42%"}, {"frequency_cm-1": 123, "symmetry": "Au (∥ b)", "relative_intensity": 0, "raman_active": false, "kinetic_energy": "Ba 66%, Gd 27%"}, {"frequency_cm-1": 123, "symmetry": "Bg", "relative_intensity": null, "raman_active": true, "kinetic_energy": "Gd 50%, Ba 41%"}, {"frequency_cm-1": 124, "symmetry": "Bu (⊥ b)", "relative_intensity": 1, "raman_active": false, "kinetic_energy": "Ba 60%, Gd 33%"}, {"frequency_cm-1": 139, "symmetry": "Bg", "relative_intensity": null, "raman_active": true, "kinetic_energy": "Gd 43%, O 37%"}, {"frequency_cm-1": 151, "symmetry": "Bg", "relative_intensity": null, "raman_active": true, "kinetic_energy": "Gd 59%, O 20%"}, {"frequency_cm-1": 153, "symmetry": "Ag", "relative_intensity": null, "raman_active": true, "kinetic_energy": "Gd 73%"}, {"frequency_cm-1": 154, "symmetry": "Bu (⊥ b)", "relative_intensity": 18, "raman_active": false, "kinetic_energy": "O 45%, Gd 23%, Si 18%"}, {"frequency_cm-1": 165, "symmetry": "Ag", "relative_intensity": null, "raman_active": true, "kinetic_energy": "O 79%, Si 16%", "motion": "bends Si₄O₁₃ groups"}, {"frequency_cm-1": 167, "symmetry": "Bg", "relative_intensity": null, "raman_active": true, "kinetic_energy": "O 75%, Si 19%"}, {"frequency_cm-1": 168, "symmetry": "Ag", "relative_intensity": null, "raman_active": true, "kinetic_energy": "O 61%, Si 16%", "motion": "bends Si₄O₁₃ groups"}, {"frequency_cm-1": 169, "symmetry": "Au (∥ b)", "relative_intensity": 7, "raman_active": false, "kinetic_energy": "O 59%, Gd 25%"}, {"frequency_cm-1": 175, "symmetry": "Bu (⊥ b)", "relative_intensity": 3, "raman_active": false, "kinetic_energy": "O 61%, Gd 27%"}, {"frequency_cm-1": 177, "symmetry": "Bg", "relative_intensity": null, "raman_active": true, "kinetic_energy": "O 77%", "motion": "bends Si₄O₁₃ groups"}, {"frequency_cm-1": 184, "symmetry": "Bu (⊥ b)", "relative_intensity": 7, "raman_active": false, "kinetic_energy": "O 65%, Si 17%, Gd 17%", "motion": "bends Si₄O₁₃ groups"}, {"frequency_cm-1": 184, "symmetry": "Au (∥ b)", "relative_intensity": 22, "raman_active": false, "kinetic_energy": "O 51%, Gd 30%, Si 17%"}, {"frequency_cm-1": 192, "symmetry": "Ag", "relative_intensity": null, "raman_active": true, "kinetic_energy": "O 71%, Si 19%"}, {"frequency_cm-1": 198, "symmetry": "Bg", "relative_intensity": null, "raman_active": true, "kinetic_energy": "O 75%", "motion": "turns Si₄O₁₃ groups"}, {"frequency_cm-1": 199, "symmetry": "Bu (⊥ b)", "relative_intensity": 6, "raman_active": false, "kinetic_energy": "O 63%, Gd 20%, Si 16%"}, {"frequency_cm-1": 200, "symmetry": "Au (∥ b)", "relative_intensity": 5, "raman_active": false, "kinetic_energy": "O 76%", "motion": "bends Si₄O₁₃ groups"}, {"frequency_cm-1": 207, "symmetry": "Ag", "relative_intensity": null, "raman_active": true, "kinetic_energy": "O 85%", "motion": "bends Si₄O₁₃ groups"}, {"frequency_cm-1": 209, "symmetry": "Ag", "relative_intensity": null, "raman_active": true, "kinetic_energy": "O 62%, Si 22%"}, {"frequency_cm-1": 209, "symmetry": "Au (∥ b)", "relative_intensity": 8, "raman_active": false, "kinetic_energy": "O 65%, Si 21%", "motion": "bends Si₄O₁₃ groups"}, {"frequency_cm-1": 212, "symmetry": "Bu (⊥ b)", "relative_intensity": 8, "raman_active": false, "kinetic_energy": "O 76%"}, {"frequency_cm-1": 214, "symmetry": "Bg", "relative_intensity": null, "raman_active": true, "kinetic_energy": "O 73%, Si 22%", "motion": "bends Si₄O₁₃ groups"}, {"frequency_cm-1": 219, "symmetry": "Bg", "relative_intensity": null, "raman_active": true, "kinetic_energy": "O 66%, Si 24%"}, {"frequency_cm-1": 226, "symmetry": "Bu (⊥ b)", "relative_intensity": 24, "raman_active": false, "kinetic_energy": "O 70%, Gd 21%"}, {"frequency_cm-1": 238, "symmetry": "Bg", "relative_intensity": null, "raman_active": true, "kinetic_energy": "O 75%, Si 16%", "motion": "bends Si₄O₁₃ groups"}, {"frequency_cm-1": 240, "symmetry": "Au (∥ b)", "relative_intensity": 3, "raman_active": false, "kinetic_energy": "O 94%", "motion": "bends Si₄O₁₃ groups"}, {"frequency_cm-1": 250, "symmetry": "Ag", "relative_intensity": null, "raman_active": true, "kinetic_energy": "O 75%, Si 22%", "motion": "bends Si₄O₁₃ groups"}, {"frequency_cm-1": 255, "symmetry": "Bu (⊥ b)", "relative_intensity": 4, "raman_active": false, "kinetic_energy": "O 82%", "motion": "bends Si₄O₁₃ groups"}, {"frequency_cm-1": 258, "symmetry": "Au (∥ b)", "relative_intensity": 5, "raman_active": false, "kinetic_energy": "O 60%, Si 21%, Gd 16%", "motion": "bends Si₄O₁₃ groups"}, {"frequency_cm-1": 275, "symmetry": "Au (∥ b)", "relative_intensity": 6, "raman_active": false, "kinetic_energy": "O 83%", "motion": "bends Si₄O₁₃ groups"}, {"frequency_cm-1": 276, "symmetry": "Ag", "relative_intensity": null, "raman_active": true, "kinetic_energy": "O 80%", "motion": "bends Si₄O₁₃ groups"}, {"frequency_cm-1": 277, "symmetry": "Bu (⊥ b)", "relative_intensity": 0, "raman_active": false, "kinetic_energy": "O 87%", "motion": "bends Si₄O₁₃ groups"}, {"frequency_cm-1": 284, "symmetry": "Bg", "relative_intensity": null, "raman_active": true, "kinetic_energy": "O 76%, Si 20%", "motion": "bends Si₄O₁₃ groups"}, {"frequency_cm-1": 290, "symmetry": "Ag", "relative_intensity": null, "raman_active": true, "kinetic_energy": "O 82%", "motion": "bends Si₄O₁₃ groups"}, {"frequency_cm-1": 309, "symmetry": "Au (∥ b)", "relative_intensity": 0, "raman_active": false, "kinetic_energy": "O 88%", "motion": "bends Si₄O₁₃ groups"}, {"frequency_cm-1": 321, "symmetry": "Bg", "relative_intensity": null, "raman_active": true, "kinetic_energy": "O 89%", "motion": "bends Si₄O₁₃ groups"}, {"frequency_cm-1": 323, "symmetry": "Au (∥ b)", "relative_intensity": 0, "raman_active": false, "kinetic_energy": "O 94%", "motion": "bends Si₄O₁₃ groups"}, {"frequency_cm-1": 325, "symmetry": "Ag", "relative_intensity": null, "raman_active": true, "kinetic_energy": "O 97%", "motion": "bends Si₄O₁₃ groups"}, {"frequency_cm-1": 332, "symmetry": "Bu (⊥ b)", "relative_intensity": 5, "raman_active": false, "kinetic_energy": "O 93%", "motion": "bends Si₄O₁₃ groups"}, {"frequency_cm-1": 335, "symmetry": "Bg", "relative_intensity": null, "raman_active": true, "kinetic_energy": "O 80%, Si 18%", "motion": "bends Si₄O₁₃ groups"}, {"frequency_cm-1": 341, "symmetry": "Bu (⊥ b)", "relative_intensity": 0, "raman_active": false, "kinetic_energy": "O 87%", "motion": "bends Si₄O₁₃ groups"}, {"frequency_cm-1": 345, "symmetry": "Ag", "relative_intensity": null, "raman_active": true, "kinetic_energy": "O 86%", "motion": "bends Si₄O₁₃ groups"}, {"frequency_cm-1": 349, "symmetry": "Bg", "relative_intensity": null, "raman_active": true, "kinetic_energy": "O 95%", "motion": "bends Si₄O₁₃ groups"}, {"frequency_cm-1": 354, "symmetry": "Bu (⊥ b)", "relative_intensity": 3, "raman_active": false, "kinetic_energy": "O 87%", "motion": "bends Si₄O₁₃ groups"}, {"frequency_cm-1": 354, "symmetry": "Au (∥ b)", "relative_intensity": 10, "raman_active": false, "kinetic_energy": "O 91%", "motion": "bends Si₄O₁₃ groups"}, {"frequency_cm-1": 373, "symmetry": "Bu (⊥ b)", "relative_intensity": 25, "raman_active": false, "kinetic_energy": "O 83%, Si 15%", "motion": "bends Si₄O₁₃ groups"}, {"frequency_cm-1": 380, "symmetry": "Ag", "relative_intensity": null, "raman_active": true, "kinetic_energy": "O 87%", "motion": "bends Si₄O₁₃ groups"}, {"frequency_cm-1": 382, "symmetry": "Au (∥ b)", "relative_intensity": 2, "raman_active": false, "kinetic_energy": "O 85%", "motion": "bends Si₄O₁₃ groups"}, {"frequency_cm-1": 389, "symmetry": "Bg", "relative_intensity": null, "raman_active": true, "kinetic_energy": "O 88%", "motion": "bends Si₄O₁₃ groups"}, {"frequency_cm-1": 402, "symmetry": "Ag", "relative_intensity": null, "raman_active": true, "kinetic_energy": "O 95%", "motion": "bends Si₄O₁₃ groups"}, {"frequency_cm-1": 417, "symmetry": "Au (∥ b)", "relative_intensity": 1, "raman_active": false, "kinetic_energy": "O 85%", "motion": "bends Si₄O₁₃ groups"}, {"frequency_cm-1": 425, "symmetry": "Bg", "relative_intensity": null, "raman_active": true, "kinetic_energy": "O 87%", "motion": "bends Si₄O₁₃ groups"}, {"frequency_cm-1": 435, "symmetry": "Bu (⊥ b)", "relative_intensity": 2, "raman_active": false, "kinetic_energy": "O 75%, Si 24%", "motion": "bends Si₄O₁₃ groups"}, {"frequency_cm-1": 440, "symmetry": "Bu (⊥ b)", "relative_intensity": 12, "raman_active": false, "kinetic_energy": "O 77%, Si 23%", "motion": "bends Si₄O₁₃ groups"}, {"frequency_cm-1": 445, "symmetry": "Au (∥ b)", "relative_intensity": 3, "raman_active": false, "kinetic_energy": "O 83%, Si 16%", "motion": "bends Si₄O₁₃ groups"}, {"frequency_cm-1": 447, "symmetry": "Bg", "relative_intensity": null, "raman_active": true, "kinetic_energy": "O 76%, Si 23%", "motion": "bends Si₄O₁₃ groups"}, {"frequency_cm-1": 449, "symmetry": "Ag", "relative_intensity": null, "raman_active": true, "kinetic_energy": "O 89%", "motion": "bends Si₄O₁₃ groups"}, {"frequency_cm-1": 458, "symmetry": "Ag", "relative_intensity": null, "raman_active": true, "kinetic_energy": "O 76%, Si 23%", "motion": "bends Si₄O₁₃ groups"}, {"frequency_cm-1": 460, "symmetry": "Bu (⊥ b)", "relative_intensity": 25, "raman_active": false, "kinetic_energy": "O 74%, Si 26%", "motion": "bends Si₄O₁₃ groups"}, {"frequency_cm-1": 461, "symmetry": "Au (∥ b)", "relative_intensity": 0, "raman_active": false, "kinetic_energy": "O 70%, Si 28%", "motion": "bends Si₄O₁₃ groups"}, {"frequency_cm-1": 465, "symmetry": "Bg", "relative_intensity": null, "raman_active": true, "kinetic_energy": "O 72%, Si 27%", "motion": "bends Si₄O₁₃ groups"}, {"frequency_cm-1": 471, "symmetry": "Au (∥ b)", "relative_intensity": 0, "raman_active": false, "kinetic_energy": "O 73%, Si 25%", "motion": "bends Si₄O₁₃ groups"}, {"frequency_cm-1": 483, "symmetry": "Bu (⊥ b)", "relative_intensity": 48, "raman_active": false, "kinetic_energy": "O 65%, Si 35%", "motion": "bends Si₄O₁₃ groups"}, {"frequency_cm-1": 499, "symmetry": "Bu (⊥ b)", "relative_intensity": 17, "raman_active": false, "kinetic_energy": "O 79%, Si 21%", "motion": "bends Si₄O₁₃ groups"}, {"frequency_cm-1": 501, "symmetry": "Ag", "relative_intensity": null, "raman_active": true, "kinetic_energy": "O 70%, Si 29%", "motion": "bends Si₄O₁₃ groups"}, {"frequency_cm-1": 517, "symmetry": "Bg", "relative_intensity": null, "raman_active": true, "kinetic_energy": "O 75%, Si 24%", "motion": "bends Si₄O₁₃ groups"}, {"frequency_cm-1": 519, "symmetry": "Ag", "relative_intensity": null, "raman_active": true, "kinetic_energy": "O 80%, Si 19%", "motion": "bends Si₄O₁₃ groups"}, {"frequency_cm-1": 523, "symmetry": "Au (∥ b)", "relative_intensity": 0, "raman_active": false, "kinetic_energy": "O 82%, Si 18%", "motion": "bends Si₄O₁₃ groups"}, {"frequency_cm-1": 547, "symmetry": "Bg", "relative_intensity": null, "raman_active": true, "kinetic_energy": "O 78%, Si 21%", "motion": "bends Si₄O₁₃ groups"}, {"frequency_cm-1": 556, "symmetry": "Ag", "relative_intensity": null, "raman_active": true, "kinetic_energy": "O 72%, Si 27%", "motion": "bends Si₄O₁₃ groups"}, {"frequency_cm-1": 558, "symmetry": "Bg", "relative_intensity": null, "raman_active": true, "kinetic_energy": "O 80%, Si 19%", "motion": "bends Si₄O₁₃ groups"}, {"frequency_cm-1": 563, "symmetry": "Au (∥ b)", "relative_intensity": 1, "raman_active": false, "kinetic_energy": "O 80%, Si 19%", "motion": "bends Si₄O₁₃ groups"}, {"frequency_cm-1": 565, "symmetry": "Bu (⊥ b)", "relative_intensity": 0, "raman_active": false, "kinetic_energy": "O 84%, Si 15%", "motion": "bends Si₄O₁₃ groups"}, {"frequency_cm-1": 637, "symmetry": "Au (∥ b)", "relative_intensity": 17, "raman_active": false, "kinetic_energy": "O 60%, Si 40%", "motion": "stretches Si–O symmetrically"}, {"frequency_cm-1": 637, "symmetry": "Ag", "relative_intensity": null, "raman_active": true, "kinetic_energy": "O 58%, Si 42%", "motion": "stretches Si–O symmetrically"}, {"frequency_cm-1": 679, "symmetry": "Bu (⊥ b)", "relative_intensity": 16, "raman_active": false, "kinetic_energy": "O 55%, Si 45%", "motion": "stretches Si–O"}, {"frequency_cm-1": 690, "symmetry": "Bg", "relative_intensity": null, "raman_active": true, "kinetic_energy": "O 54%, Si 46%", "motion": "stretches Si–O symmetrically"}, {"frequency_cm-1": 710, "symmetry": "Au (∥ b)", "relative_intensity": 11, "raman_active": false, "kinetic_energy": "Si 61%, O 39%", "motion": "stretches Si–O"}, {"frequency_cm-1": 713, "symmetry": "Ag", "relative_intensity": null, "raman_active": true, "kinetic_energy": "Si 61%, O 39%", "motion": "stretches Si–O"}, {"frequency_cm-1": 830, "symmetry": "Bu (⊥ b)", "relative_intensity": 22, "raman_active": false, "kinetic_energy": "O 77%, Si 22%", "motion": "stretches Si–O"}, {"frequency_cm-1": 838, "symmetry": "Au (∥ b)", "relative_intensity": 37, "raman_active": false, "kinetic_energy": "O 76%, Si 24%", "motion": "stretches Si–O"}, {"frequency_cm-1": 844, "symmetry": "Bg", "relative_intensity": null, "raman_active": true, "kinetic_energy": "O 82%, Si 18%", "motion": "stretches Si–O"}, {"frequency_cm-1": 844, "symmetry": "Ag", "relative_intensity": null, "raman_active": true, "kinetic_energy": "O 80%, Si 20%", "motion": "stretches Si–O"}, {"frequency_cm-1": 875, "symmetry": "Bu (⊥ b)", "relative_intensity": 84, "raman_active": false, "kinetic_energy": "O 66%, Si 34%", "motion": "stretches Si–O antisymmetrically"}, {"frequency_cm-1": 879, "symmetry": "Au (∥ b)", "relative_intensity": 14, "raman_active": false, "kinetic_energy": "O 61%, Si 39%", "motion": "stretches Si–O antisymmetrically"}, {"frequency_cm-1": 883, "symmetry": "Ag", "relative_intensity": null, "raman_active": true, "kinetic_energy": "O 61%, Si 39%", "motion": "stretches Si–O antisymmetrically"}, {"frequency_cm-1": 886, "symmetry": "Bg", "relative_intensity": null, "raman_active": true, "kinetic_energy": "O 60%, Si 39%", "motion": "stretches Si–O antisymmetrically"}, {"frequency_cm-1": 890, "symmetry": "Bu (⊥ b)", "relative_intensity": 52, "raman_active": false, "kinetic_energy": "O 83%, Si 17%", "motion": "stretches Si–O"}, {"frequency_cm-1": 904, "symmetry": "Bg", "relative_intensity": null, "raman_active": true, "kinetic_energy": "O 85%, Si 15%", "motion": "stretches Si–O"}, {"frequency_cm-1": 921, "symmetry": "Au (∥ b)", "relative_intensity": 22, "raman_active": false, "kinetic_energy": "O 82%, Si 18%", "motion": "stretches Si–O antisymmetrically"}, {"frequency_cm-1": 930, "symmetry": "Ag", "relative_intensity": null, "raman_active": true, "kinetic_energy": "O 81%, Si 19%", "motion": "stretches Si–O antisymmetrically"}, {"frequency_cm-1": 936, "symmetry": "Bu (⊥ b)", "relative_intensity": 13, "raman_active": false, "kinetic_energy": "O 72%, Si 28%", "motion": "stretches Si–O"}, {"frequency_cm-1": 945, "symmetry": "Bg", "relative_intensity": null, "raman_active": true, "kinetic_energy": "O 70%, Si 30%", "motion": "stretches Si–O"}, {"frequency_cm-1": 957, "symmetry": "Ag", "relative_intensity": null, "raman_active": true, "kinetic_energy": "O 66%, Si 34%", "motion": "stretches Si–O"}, {"frequency_cm-1": 957, "symmetry": "Au (∥ b)", "relative_intensity": 2, "raman_active": false, "kinetic_energy": "O 68%, Si 32%", "motion": "stretches Si–O symmetrically"}, {"frequency_cm-1": 967, "symmetry": "Bg", "relative_intensity": null, "raman_active": true, "kinetic_energy": "O 56%, Si 44%", "motion": "stretches Si–O antisymmetrically"}, {"frequency_cm-1": 969, "symmetry": "Ag", "relative_intensity": null, "raman_active": true, "kinetic_energy": "O 57%, Si 43%", "motion": "stretches Si–O antisymmetrically"}, {"frequency_cm-1": 995, "symmetry": "Bu (⊥ b)", "relative_intensity": 100, "raman_active": false, "kinetic_energy": "O 66%, Si 34%", "motion": "stretches Si–O antisymmetrically"}, {"frequency_cm-1": 1013, "symmetry": "Bg", "relative_intensity": null, "raman_active": true, "kinetic_energy": "O 56%, Si 44%", "motion": "stretches Si–O antisymmetrically"}, {"frequency_cm-1": 1015, "symmetry": "Bu (⊥ b)", "relative_intensity": 9, "raman_active": false, "kinetic_energy": "O 54%, Si 46%", "motion": "stretches Si–O antisymmetrically"}, {"frequency_cm-1": 1016, "symmetry": "Au (∥ b)", "relative_intensity": 80, "raman_active": false, "kinetic_energy": "O 52%, Si 48%", "motion": "stretches Si–O antisymmetrically"}, {"frequency_cm-1": 1016, "symmetry": "Ag", "relative_intensity": null, "raman_active": true, "kinetic_energy": "O 52%, Si 48%", "motion": "stretches Si–O antisymmetrically"}, {"frequency_cm-1": 1044, "symmetry": "Bg", "relative_intensity": null, "raman_active": true, "kinetic_energy": "O 78%, Si 21%", "motion": "stretches Si–O"}, {"frequency_cm-1": 1046, "symmetry": "Bu (⊥ b)", "relative_intensity": 9, "raman_active": false, "kinetic_energy": "O 73%, Si 27%", "motion": "stretches Si–O"}, {"frequency_cm-1": 1059, "symmetry": "Au (∥ b)", "relative_intensity": 10, "raman_active": false, "kinetic_energy": "O 56%, Si 44%", "motion": "stretches Si–O antisymmetrically"}]}, "ground_state": {"method": "r²SCAN", "program": "dft", "energy_above_hull_meV_per_atom": 0, "magnetic_order": "antiferromagnetic", "kind_of_order_is_decided_in_this_method": false}, "notes_on_the_results": {"notes": ["The second strongest line, at 875 cm⁻¹, is 84% as strong as the strongest, so a small error could make them change places.", "The Born charges, as means over directions and each element's atoms, are 2.73 for Ba, 3.84 for Gd, 3.19 for Si and −1.99 for O. A line's dipole needn't follow from the mean Born charges, since their principal values run from −3.12 to −1.35 for O.", "The remaining notes are on the crystal's structure and ground state.", "The magnetic order is undecided, since the lowest states are too close to rank with confidence."]}, "run_times": {"this_property": ["r²SCAN finite-difference Γ-point phonons with their ground state (42 atoms, 25 k-points, spin-polarised): 1.8 h on 16 vCPUs (Intel Xeon).", "r²SCAN single point with Berry-phase polarisation, 64 runs (42 atoms, 5×5×5 k-mesh, spin-polarised): 1.8 to 7.7 min each on 16 vCPUs, summing to 4.9 h.", "HSE06 single point (42 atoms, 9 k-points, spin-polarised): 91 s on 16 vCPUs (Intel Xeon).", "HSE06 DFPT permittivity and Born charges with their ground state (42 atoms, 9 k-points, further k-points of its own for the field's response, spin-polarised): 16 min on 32 vCPUs (Intel Xeon).", "Together these used 115 vCPU-hours."]}}